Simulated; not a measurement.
{"formula": "Ni2Cu8Au", "space_group": "C2/m", "property": "vacancy", "of": {"defect": "Au vacancy", "charge": 0}, "method": {"name": "r²SCAN supercell, relaxed in a fixed cell", "program": "dft", "known_error": "In 25 pure metals the vacancy's energy was 0.3 eV from the measured one on average and up to 1.1 eV off; no alloy or metallic compound was checked, and of magnetic compounds only two oxides, whose O vacancies were 0.3 and 0.9 eV too high."}, "notes": ["It is in a supercell of 99 atoms that repeats every 10.8 Å.", "In the compound the chemical potential of Au is at most its element's, and wherever it is lower, the vacancy costs less by as much.", "The values leave out spin–orbit coupling."], "values": {"formation_energy_with_its_atom_put_in_its_element_eV": 1.26, "the_same_with_no_atom_moved_eV": 1.49, "element_as": "fcc Au (space group Fm-3m)", "change_of_net_moment_muB": 0.0}, "structure": {"cell": {"a": 13.078, "b": 3.604, "c": 5.709, "beta": 105.06}, "sites": [["Ni", "4i", 0.2712, 0, 0.3659], ["Cu", "4i", 0.0957, 0, 0.4654], ["Cu", "4i", 0.1864, 0, 0.9101], ["Cu", "4i", 0.3572, 0, 0.8042], ["Cu", "4i", 0.4498, 0, 0.2826], ["Au", "2a", 0, 0, 0]], "relaxed_in": "r²SCAN", "starting_structure": "a calculated one from the Alexandria database"}, "ground_state": {"method": "r²SCAN", "program": "dft", "energy_above_hull_meV_per_atom": 32, "magnetic_order": "none"}, "notes_on_the_results": {"notes": ["Relaxing moves the nearest atoms: 12 Cu by 0.08 Å inwards on average.", "A learned potential (PET-OMat) gave DFT its first guess, and found no other low minimum by pushing the atoms around this vacancy."]}, "run_times": {"this_property": ["The learned potential PET-OMat, relaxations of a supercell with a vacancy (98 atoms, 1 defect position): 42 s on 16 vCPUs (AMD EPYC).", "r²SCAN relaxation in a fixed cell, 2 runs (16 k-points, 4 steps): 68 s (99 atoms) and 86 s (98 atoms) on 16 vCPUs (Intel Xeon).", "r²SCAN single point, 5 runs: from 38 s (98 atoms, 16 k-points) to 5.6 min (98 atoms, 120 k-points) on 16 vCPUs, summing to 16 min.", "r²SCAN single point (11 atoms, 144 k-points): 19 s on 4 vCPUs (Intel Xeon).", "Together these used 5.2 vCPU-hours.", "Its runs, timed or not, include those on the perfect crystal, but not any shared ones behind its element's energy."]}}